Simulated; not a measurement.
{"formula": "CsTe2O6", "space_group": "Fd-3m", "property": "Bader charges", "method": {"name": "r²SCAN, with Bader's analysis of the density", "program": "our DFT code", "known_error": "In our tests on over 100 crystals, our DFT code's and VASP's mean charges of an element differed by 0.01 e in the median, and by about 0.3 e at most, in perchlorates, where our DFT code's match a calculation with all the electrons."}, "notes": ["A Bader charge is not an oxidation state: in a salt it's usually smaller, and in an alloy it also counts how the atoms share the space.", "Our own script averages the atoms' charges, and gives any maximum of the density on a bond between two like atoms of a non-metal or metalloid to those atoms.", "Electrons between the atoms, as in an electride, count as an atom's unless the density has a maximum there.", "The values leave out spin–orbit coupling.", "The remaining notes are on the crystal's structure and ground state.", "A measured crystal that otherwise matches it is reported with a distortion to a lower symmetry, which the calculated one lacks.", "A real form can lie above another if it is made at high pressure or temperature. DFT can also misrank two forms, as r²SCAN puts rutile above anatase, and hcp Co above bcc."], "caution": "The crystal's structure or ground state is in some doubt; see the notes after the results.", "values": {"mean_charges_e": {"Cs": 0.91, "Te": 3.22, "O": -1.23}, "mean_basin_volumes_Å3": {"Cs": 35.9, "Te": 9.5, "O": 14.6}}, "structure": {"origin_choice": 2, "cell": {"a": 10.445}, "sites": [["Cs", "8a", 0.125, 0.125, 0.125], ["Te", "16d", 0.5, 0.5, 0.5], ["O", "48f", 0.4332, 0.125, 0.125]], "relaxed_in": "r²SCAN", "starting_structure": "a calculated one from the Materials Project"}, "ground_state": {"method": "r²SCAN", "program": "our DFT code", "energy_above_hull_meV_per_atom": 9, "magnetic_order": "none"}, "notes_on_the_results": {"notes": ["The remaining notes are on the crystal's structure and ground state.", "The crystal lies 9 meV per atom above another structure of this formula, a measured one (COD 4326104) in space group R-3m.", "The ground state's bands, in r²SCAN, touch or overlap only slightly, and that functional can close a real gap."]}, "run_times": {"this_property": ["Our DFT code, r²SCAN single point with Bader charges (18 atoms, 5×5×5 k-mesh): 11 s on 4 vCPUs (AMD EPYC)."]}}